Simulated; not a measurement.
{"formula": "Fe5Ni6Ge", "space_group": "Immm", "property": "magnetic moments under pressure", "method": {"name": "r²SCAN, from cells of slightly less and more volume with the shape and atoms relaxed, at 0 K", "program": "dft", "known_error": "In our tests of r²SCAN on three strongly magnetic metals, the net moment's fall with pressure was within 12% of the measured one in two of them, but three times too small in YFe₂, and in 29 crystals whose d ln m/d ln V was 1 or more, another meta-GGA found no magnetic order in half, and typically differed by a factor of two in the rest."}, "notes": ["The remaining notes are on the crystal's structure and ground state.", "r²SCAN puts the magnetic metals Cr, Fe and Co too low in energy beside many of their compounds, so one that has been made can seem unstable, most of all where that element is among its competing phases.", "r²SCAN can give a metal moments that are too large, or that the real one lacks, and can choose the wrong order."], "structure": {"cell": {"a": 3.596, "b": 7.012, "c": 10.794}, "sites": [["Fe", "2a", 0, 0, 0], ["Fe", "4i", 0, 0, 0.3227], ["Fe", "4j", 0.5, 0, 0.1608], ["Ni", "4h", 0, 0.2424, 0.5], ["Ni", "8l", 0, 0.2536, 0.1674], ["Ge", "2d", 0.5, 0, 0.5]], "relaxed_in": "r²SCAN", "starting_structure": "a calculated one from the Alexandria database"}, "values": {"log_moment_slope_with_log_volume": 0.63, "hydrostatic_bulk_modulus_GPa": 183}, "ground_state": {"method": "r²SCAN", "program": "dft", "energy_above_hull_meV_per_atom": 21, "magnetic_order": "ferromagnetic"}, "notes_on_the_results": {"notes": ["With 2% less and more volume (steps of 0.02 in ln V), and the shape and atoms relaxed, in the same magnetic order, the pressure changes by +3.85 and −3.48 GPa, which is a bulk modulus of 183 GPa. Each 1% of volume changes a by 0.39%, b by 0.19% and c by 0.42%.", "The integral of the spin density's size, which is 1.73 μB per atom, changes by −1.27% when squeezed and by +1.27% when stretched, so d ln m/d ln V is 0.63. The net moment changes by −0.215 and +0.220 μB per formula unit."]}, "run_times": {"this_property": ["r²SCAN relaxation in a fixed cell, 6 runs (12 atoms, 675 k-points, spin-polarised): from 28 s (4 steps) to 61 s (3 steps) on 16 vCPUs, summing to 4.6 min."]}}